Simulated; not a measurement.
{"material": "NbPtSi on 4H-SiC(000-1)", "family": "contacts to silicon carbide", "design": {"semiconductor": "4H-SiC", "face": "(000-1)", "contact": "NbPtSi"}, "name": "NbPtSi on 4H-SiC(000-1)", "semiconductor": "4H-SiC", "semiconductor_face": "(000-1)", "contact": "NbPtSi", "contact_structure": "relaxed from COD 1522281", "contact_space_group": "Pnma", "spin": "none, so any magnetic order is left out", "terminating_element": null, "segregated_element": null, "method": "Periodic cells of alternating semiconductor and contact, each with two interfaces and its own orientation of the contact, which takes the strain. The learned potential PET-MAD chose each cell's endings and arrangement. Our DFT code then relaxed all but the semiconductor's middle in r²SCAN (PAW, 480 eV). A barrier joins r²SCAN's Fermi level to the bulk's HSE06 band edges through the electrostatic potential in that middle, with spin–orbit coupling in the valence edge. It is the named face's, and the interface energy is the mean of that face's and the opposite one's. The interface energy is against the bulk semiconductor and the strained contact, whose strain energy is the learned potential's, at the chemical potentials given, which are in the middle of any range that is left free, and against the pure element for any added atoms. That with no reservoir has each cell at the potentials that favour it least, of those that the two crystals allow. A relaxation has settled once its forces are under 0.12 eV/Å and the next step promises under 0.03 eV, or once they are under 0.35 eV/Å and two steps have gained under 0.03 eV.", "check_against_measurements": {"summary": "This method failed its comparison with measurements on such contacts. Against 8 published barriers of cleanly laid or reacted contacts on bare 6H-SiC, it was 0.39 eV off (root mean square), and 0.18 eV too high on average. Seven more, on oxygen-covered 3C-SiC, were 0.71 eV too low. Over all 15, the difference between two contacts was 0.51 eV off, which is worse than the 0.41 eV of predicting none, and had the right sign in only 12 of 23 pairs that differ by 0.2 eV or more. Most compounds, and interface energies, are unchecked. The calculated gaps are 0.11 to 0.14 eV under the measured ones in Hara's thesis (Kyoto University). So these values are this method's, and aren't known to be a real contact's.", "properties": {}}, "notes": ["with one cell, the barrier is that of the arrangement found, and another search could give a different one", "on this polar face the barrier is rough, as the potential's slope in the semiconductor's middle is followed in a straight line to the face", "every interface is clean and at 0 K; the search lets the outer 3 to 4 Å of each crystal mix, which for a reactive metal can take up most or all of the contact, as that may be only 11 Å thick", "the search is short and can miss the lowest arrangement, and the barriers have no image lowering or band bending", "the k-mesh is shifted to leave out the zone's centre, so states at a band's very edge aren't sampled; a negative barrier means that the Fermi level lies in the band, and its size is rough", "VASP supplied the band edges' small steps from the k-mesh to the true extrema, and the spin–orbit shift", "the search could add or remove outer atoms, so the element that meets the contact needn't be the one that usually ends this face"], "electron_barrier_eV": 1.05, "hole_barrier_eV": 2.08, "hse06_band_gap_eV": 3.14, "interface_energy_J_per_m2": 1.92, "interface_energy_with_no_reservoir_J_per_m2": 2.48, "values_are": "means over the cells", "cells_without_a_result": 0, "barrier_standard_error_eV": 0.27, "barrier_standard_error_is": "from the 0.27 eV by which such a contact's cells usually scatter", "chemical_potentials_against_the_elements_eV": {"Si": -0.36, "C": -0.36, "Nb": -1.12, "Pt": -1.12}, "cells": [{"contact_face": "(100)", "contact_strains_percent": [6.5, -4.5], "area_angstrom2": 57.4, "formula": "C56Nb20Pt22Si83", "electron_barrier_eV": 1.05, "hole_barrier_eV": 2.08, "interface_energy_J_per_m2": 1.92, "rough_electron_barrier_at_the_opposite_face_eV": 1.59, "k_mesh": [4, 4, 1], "largest_force_eV_per_angstrom": 0.072, "relaxation_settled": true, "thickest_mixed_layer_angstrom": 0.0, "contact_atoms": 62, "contact_atoms_over_3.6_angstrom_from_the_semiconductors": 46, "structure_from_the_learned_potential": {"lattice_angstrom": [[6.152, 5.327, 0.0], [-7.689, 2.664, 0.0], [-3.345, -0.795, 39.014]], "species": ["Pt", "Pt", "Nb", "Nb", "Nb", "Nb", "Si", "Si", "Pt", "Si", "Si", "Pt", "Pt", "Pt", "Si", "Si", "Si", "Si", "Si", "Si", "Si", "C", "C", "C", "C", "C", "C", "C", "Si", "Si", "Si", "Si", "Si", "Si", "Si", "C", "C", "C", "C", "C", "C", "C", "Si", "Si", "Si", "Si", "Si", "Si", "Si", "C", "C", "C", "C", "C", "C", "C", "Si", "Si", "Si", "Si", "Si", "Si", "Si", "C", "C", "C", "C", "C", "C", "C", "Si", "Si", "Si", "Si", "Si", "Si", "Si", "C", "C", "C", "C", "C", "C", "C", "Si", "Si", "Si", "Si", "Si", "Si", "Si", "C", "C", "C", "C", "C", "C", "C", "Si", "Si", "Si", "Si", "Si", "Si", "Si", "C", "C", "C", "C", "C", "C", "C", "Si", "Si", "Si", "Si", "Si", "Si", "Si", "C", "C", "C", "C", "C", "C", "C", "Si", "Si", "Si", "Si", "Si", "Si", "Si", "Pt", "Pt", "Nb", "Nb", "Nb", "Nb", "Pt", "Pt", "Si", "Si", "Si", "Si", "Pt", "Pt", "Nb", "Nb", "Nb", "Nb", "Pt", "Pt", "Si", "Si", "Si", "Si", "Pt", "Pt", "Nb", "Nb", "Nb", "Nb", "Pt", "Pt", "Si", "Si", "Si", "Si", "Pt", "Pt", "Nb", "Nb", "Nb", "Nb", "Pt", "Pt", "Si", "Si", "Si", "Si"], "cartesian_positions_angstrom": [[1.387, 2.003, -15.564], [4.433, 4.666, -15.523], [-4.584, 2.692, -14.6], [-1.459, 5.249, -14.569], [-1.183, 1.909, -14.472], [1.802, 4.524, -14.422], [4.238, 4.845, -13.083], [1.415, 2.025, -13.092], [-7.253, 2.504, -12.961], [-2.469, 3.382, -12.885], [0.423, 6.01, -12.828], [-3.92, 5.192, -12.844], [-3.435, 1.246, -12.456], [-0.156, 3.701, -12.328], [-1.498, 7.968, -10.559], [-3.166, 5.324, -10.505], [-4.519, 2.559, -10.436], [1.483, 2.708, -10.407], [3.068, 5.414, -10.375], [-1.475, 2.715, -10.355], [-0.017, 5.27, -10.308], [-6.104, 3.538, -9.902], [-1.585, 6.197, -9.857], [3.036, 3.6, -9.827], [-1.474, 0.904, -9.815], [-3.061, 3.561, -9.785], [1.506, 6.186, -9.66], [0.013, 3.542, -9.579], [-6.143, 3.547, -7.933], [-1.558, 6.216, -7.919], [-1.514, 0.892, -7.898], [3.06, 3.566, -7.898], [-3.072, 3.561, -7.884], [1.53, 6.212, -7.81], [0.007, 3.55, -7.752], [-4.619, 4.445, -7.286], [4.605, 4.443, -7.284], [-0.021, 7.112, -7.27], [-3.062, 1.782, -7.26], [0.017, 1.755, -7.24], [-1.55, 4.456, -7.237], [1.55, 4.442, -7.201], [0.006, 1.763, -5.346], [1.547, 4.44, -5.326], [-4.617, 4.441, -5.368], [4.612, 4.44, -5.368], [-3.068, 1.781, -5.356], [-1.547, 4.451, -5.345], [-0.009, 7.109, -5.361], [-6.147, 3.551, -4.721], [3.082, 3.548, -4.721], [-3.08, 3.556, -4.725], [-1.541, 6.223, -4.722], [-1.539, 0.885, -4.724], [-0.004, 3.55, -4.721], [1.537, 6.224, -4.725], [-6.152, 3.552, -2.832], [3.076, 3.552, -2.832], [-3.076, 3.552, -2.832], [-1.538, 6.215, -2.832], [-1.538, 0.888, -2.832], [0.0, 3.552, -2.832], [1.538, 6.215, -2.832], [-4.614, 2.664, -2.209], [-3.076, 5.327, -2.209], [-1.538, 2.664, -2.209], [0.0, 5.327, -2.209], [0.0, 0.0, -2.209], [1.538, 2.664, -2.209], [3.076, 5.327, -2.209], [-4.614, 2.664, -0.315], [-3.076, 5.327, -0.315], [-1.538, 2.664, -0.315], [0.0, 5.327, -0.315], [0.0, 0.0, -0.315], [1.538, 2.664, -0.315], [3.076, 5.327, -0.315], [-6.152, 3.552, 0.315], [3.076, 3.552, 0.315], [-3.076, 3.552, 0.315], [-1.538, 6.215, 0.315], [-1.538, 0.888, 0.315], [0.0, 3.552, 0.315], [1.538, 6.215, 0.315], [-6.152, 3.552, 2.203], [3.076, 3.552, 2.203], [-3.076, 3.552, 2.203], [-1.538, 6.215, 2.203], [-1.538, 0.888, 2.203], [0.0, 3.552, 2.203], [1.538, 6.215, 2.203], [0.0, 1.776, 2.826], [1.538, 4.44, 2.826], [-4.614, 4.44, 2.826], [4.614, 4.44, 2.826], [-3.076, 1.776, 2.826], [-1.538, 4.44, 2.826], [0.0, 7.103, 2.826], [-0.01, 1.781, 4.717], [1.549, 4.439, 4.725], [-4.603, 4.442, 4.713], [4.615, 4.444, 4.721], [-3.085, 1.778, 4.725], [-1.538, 4.437, 4.719], [-0.003, 7.088, 4.703], [-6.149, 3.54, 5.288], [3.094, 3.552, 5.372], [-3.072, 3.549, 5.377], [-1.54, 6.206, 5.351], [-1.558, 0.895, 5.37], [0.006, 3.566, 5.363], [1.531, 6.212, 5.375], [-6.157, 3.522, 7.129], [-1.55, 6.21, 7.232], [0.03, 3.576, 7.249], [1.511, 6.219, 7.268], [-1.568, 0.894, 7.266], [3.098, 3.527, 7.27], [-3.058, 3.547, 7.275], [1.571, 2.608, 7.764], [6.125, 5.326, 7.765], [-1.491, 2.681, 7.885], [-4.621, 2.672, 7.866], [3.024, 5.301, 7.925], [-3.046, 5.304, 7.924], [-0.03, 5.377, 7.955], [1.503, 2.154, 9.565], [0.102, 0.243, 9.607], [-1.091, 2.822, 9.737], [-4.904, 2.754, 9.748], [2.718, 5.31, 9.801], [-2.868, 5.136, 9.837], [-0.206, 5.704, 9.904], [1.068, 3.938, 10.923], [-1.782, 1.004, 11.009], [-1.877, 6.753, 11.637], [-4.551, 4.551, 11.672], [1.548, 6.634, 11.818], [-1.721, 3.87, 11.998], [0.21, 1.862, 12.818], [3.229, 4.525, 12.862], [0.887, 4.111, 13.361], [-2.164, 1.472, 13.373], [-6.063, 2.777, 13.325], [-3.001, 5.466, 13.668], [-0.572, 5.843, 13.974], [-3.724, 3.134, 14.017], [5.324, 5.26, 14.9], [2.203, 2.555, 14.9], [-0.959, 3.139, 15.175], [2.114, 5.8, 15.181], [-5.808, 2.525, 15.925], [-2.753, 5.209, 16.08], [-3.454, 2.908, 16.522], [-0.375, 5.571, 16.49], [0.402, 1.568, 16.705], [3.463, 4.255, 16.711], [-1.971, 1.21, 17.225], [1.102, 3.864, 17.216], [-1.68, 7.154, 18.043], [-4.836, 4.436, 18.052], [-1.613, 3.92, 18.336], [1.427, 6.57, 18.306], [0.161, 1.847, 19.2], [3.245, 4.503, 19.186], [-2.212, 1.471, 19.695], [0.873, 4.14, 19.695], [-6.051, 2.802, 19.879], [-2.971, 5.467, 19.86], [-3.687, 3.182, 20.37], [-0.61, 5.846, 20.397], [5.278, 5.25, 21.252], [2.214, 2.599, 21.26], [-0.948, 3.137, 21.5], [2.125, 5.791, 21.509], [-5.825, 2.548, 22.342], [-2.755, 5.219, 22.36], [-3.472, 2.941, 22.852], [-0.42, 5.619, 22.9], [0.407, 1.588, 23.17], [3.458, 4.238, 23.205]]}, "structure_relaxed_in_r2scan": {"lattice_angstrom": [[6.152, 5.327, 0.0], [-7.689, 2.664, 0.0], [-3.404, -0.729, 39.048]], "species": ["Pt", "Pt", "Nb", "Nb", "Nb", "Nb", "Si", "Si", "Pt", "Si", "Si", "Pt", "Pt", "Pt", "Si", "Si", "Si", "Si", "Si", "Si", "Si", "C", "C", "C", "C", "C", "C", "C", "Si", "Si", "Si", "Si", "Si", "Si", "Si", "C", "C", "C", "C", "C", "C", "C", "Si", "Si", "Si", "Si", "Si", "Si", "Si", "C", "C", "C", "C", "C", "C", "C", "Si", "Si", "Si", "Si", "Si", "Si", "Si", "C", "C", "C", "C", "C", "C", "C", "Si", "Si", "Si", "Si", "Si", "Si", "Si", "C", "C", "C", "C", "C", "C", "C", "Si", "Si", "Si", "Si", "Si", "Si", "Si", "C", "C", "C", "C", "C", "C", "C", "Si", "Si", "Si", "Si", "Si", "Si", "Si", "C", "C", "C", "C", "C", "C", "C", "Si", "Si", "Si", "Si", "Si", "Si", "Si", "C", "C", "C", "C", "C", "C", "C", "Si", "Si", "Si", "Si", "Si", "Si", "Si", "Pt", "Pt", "Nb", "Nb", "Nb", "Nb", "Pt", "Pt", "Si", "Si", "Si", "Si", "Pt", "Pt", "Nb", "Nb", "Nb", "Nb", "Pt", "Pt", "Si", "Si", "Si", "Si", "Pt", "Pt", "Nb", "Nb", "Nb", "Nb", "Pt", "Pt", "Si", "Si", "Si", "Si", "Pt", "Pt", "Nb", "Nb", "Nb", "Nb", "Pt", "Pt", "Si", "Si", "Si", "Si"], "cartesian_positions_angstrom": [[1.457, 1.959, -15.579], [4.525, 4.597, -15.492], [-4.479, 2.671, -14.574], [-1.371, 5.156, -14.576], [-1.149, 1.882, -14.445], [1.855, 4.483, -14.351], [4.222, 4.883, -13.052], [1.471, 2.009, -13.116], [-7.259, 2.478, -13.008], [-2.406, 3.342, -12.786], [0.412, 6.002, -12.774], [-3.798, 5.2, -12.892], [-3.454, 1.249, -12.436], [-0.075, 3.645, -12.319], [-1.492, 7.952, -10.562], [-3.16, 5.307, -10.503], [-4.506, 2.535, -10.427], [1.476, 2.697, -10.395], [3.065, 5.411, -10.372], [-1.485, 2.705, -10.355], [-0.002, 5.27, -10.308], [-6.1, 3.523, -9.904], [-1.58, 6.185, -9.853], [3.039, 3.587, -9.83], [-1.469, 0.893, -9.811], [-3.065, 3.556, -9.761], [1.506, 6.173, -9.634], [0.008, 3.535, -9.572], [-6.139, 3.54, -7.935], [-1.558, 6.208, -7.921], [-1.509, 0.887, -7.902], [3.057, 3.563, -7.901], [-3.072, 3.558, -7.876], [1.526, 6.203, -7.802], [0.001, 3.547, -7.754], [-4.62, 4.443, -7.278], [4.606, 4.436, -7.278], [-0.023, 7.106, -7.258], [-3.06, 1.775, -7.254], [0.02, 1.752, -7.237], [-1.55, 4.451, -7.224], [1.546, 4.433, -7.191], [0.006, 1.761, -5.348], [1.546, 4.436, -5.325], [-4.619, 4.44, -5.368], [4.611, 4.438, -5.367], [-3.067, 1.778, -5.357], [-1.548, 4.449, -5.342], [-0.012, 7.109, -5.358], [-6.147, 3.55, -4.717], [3.082, 3.546, -4.716], [-3.081, 3.552, -4.721], [-1.542, 6.22, -4.718], [-1.537, 0.884, -4.721], [-0.005, 3.547, -4.716], [1.537, 6.221, -4.722], [-6.152, 3.552, -2.832], [3.076, 3.552, -2.832], [-3.076, 3.552, -2.832], [-1.538, 6.215, -2.832], [-1.538, 0.888, -2.832], [0.0, 3.552, -2.832], [1.538, 6.215, -2.832], [-4.614, 2.664, -2.209], [-3.076, 5.327, -2.209], [-1.538, 2.664, -2.209], [0.0, 5.327, -2.209], [0.0, 0.0, -2.209], [1.538, 2.664, -2.209], [3.076, 5.327, -2.209], [-4.614, 2.664, -0.315], [-3.076, 5.327, -0.315], [-1.538, 2.664, -0.315], [0.0, 5.327, -0.315], [0.0, 0.0, -0.315], [1.538, 2.664, -0.315], [3.076, 5.327, -0.315], [-6.152, 3.552, 0.315], [3.076, 3.552, 0.315], [-3.076, 3.552, 0.315], [-1.538, 6.215, 0.315], [-1.538, 0.888, 0.315], [0.0, 3.552, 0.315], [1.538, 6.215, 0.315], [-6.152, 3.552, 2.203], [3.076, 3.552, 2.203], [-3.076, 3.552, 2.203], [-1.538, 6.215, 2.203], [-1.538, 0.888, 2.203], [0.0, 3.552, 2.203], [1.538, 6.215, 2.203], [0.0, 1.776, 2.826], [1.538, 4.44, 2.826], [-4.614, 4.44, 2.826], [4.614, 4.44, 2.826], [-3.076, 1.776, 2.826], [-1.538, 4.44, 2.826], [0.0, 7.103, 2.826], [-0.006, 1.779, 4.719], [1.549, 4.442, 4.727], [-4.603, 4.441, 4.716], [4.616, 4.444, 4.721], [-3.086, 1.779, 4.728], [-1.539, 4.439, 4.72], [-0.003, 7.088, 4.704], [-6.146, 3.535, 5.291], [3.094, 3.552, 5.366], [-3.073, 3.55, 5.38], [-1.539, 6.209, 5.35], [-1.557, 0.896, 5.361], [0.006, 3.566, 5.352], [1.527, 6.215, 5.378], [-6.155, 3.531, 7.136], [-1.549, 6.218, 7.237], [0.027, 3.574, 7.235], [1.506, 6.216, 7.282], [-1.566, 0.895, 7.255], [3.094, 3.533, 7.267], [-3.057, 3.557, 7.286], [1.566, 2.613, 7.753], [6.13, 5.335, 7.767], [-1.492, 2.682, 7.879], [-4.624, 2.674, 7.886], [3.027, 5.31, 7.918], [-3.044, 5.32, 7.921], [-0.036, 5.358, 7.953], [1.493, 2.148, 9.55], [0.045, 0.295, 9.604], [-1.043, 2.75, 9.725], [-4.785, 2.79, 9.781], [2.736, 5.312, 9.797], [-2.844, 5.245, 9.827], [-0.204, 5.554, 9.914], [1.185, 3.9, 10.963], [-1.818, 1.008, 11.042], [-1.806, 6.822, 11.598], [-4.479, 4.627, 11.626], [1.495, 6.588, 11.807], [-1.672, 3.867, 11.958], [0.25, 1.836, 12.82], [3.277, 4.519, 12.884], [0.901, 4.117, 13.364], [-2.161, 1.508, 13.371], [-6.046, 2.775, 13.366], [-2.948, 5.47, 13.66], [-0.557, 5.84, 13.989], [-3.717, 3.157, 13.995], [5.309, 5.252, 14.895], [2.237, 2.578, 14.927], [-0.898, 3.119, 15.178], [2.16, 5.81, 15.207], [-5.785, 2.535, 15.936], [-2.716, 5.214, 16.069], [-3.412, 2.902, 16.495], [-0.332, 5.56, 16.481], [0.431, 1.554, 16.731], [3.493, 4.237, 16.751], [-1.95, 1.208, 17.256], [1.109, 3.861, 17.264], [-1.639, 7.139, 18.059], [-4.766, 4.441, 18.058], [-1.621, 3.935, 18.387], [1.438, 6.588, 18.338], [0.2, 1.849, 19.204], [3.271, 4.509, 19.205], [-2.187, 1.49, 19.702], [0.884, 4.162, 19.705], [-6.035, 2.813, 19.914], [-2.962, 5.483, 19.935], [-3.663, 3.176, 20.412], [-0.59, 5.848, 20.456], [5.286, 5.268, 21.27], [2.212, 2.613, 21.286], [-0.899, 3.142, 21.555], [2.164, 5.789, 21.558], [-5.806, 2.557, 22.338], [-2.72, 5.239, 22.413], [-3.437, 2.952, 22.867], [-0.377, 5.618, 22.945], [0.443, 1.58, 23.233], [3.495, 4.244, 23.27]]}}], "notes_on_the_results": {"notes": ["the search could add or remove atoms at the chemical potentials given, as if from a reservoir, and the interface energy includes what that gained; had the two crystals been their only source, with pure elements left over, the same cells would give 2.48 J/m², or less if those elements reacted in turn"]}, "run_times": ["structure search with the learned potential PET-MAD (181 atoms): 1,024 s on 16 vCPUs (AMD EPYC).", "r²SCAN relaxation in our DFT code (181 atoms): 201 s on 16 vCPUs (AMD EPYC).", "r²SCAN single point in our DFT code (181 atoms): 929 s on 16 vCPUs (AMD EPYC)."]}